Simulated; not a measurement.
{"property": "formation energy and charge levels of a defect in a 2D semiconductor or insulator", "host": "monolayer HfS₂ (1T)", "formula": "HfS2", "defect": "Sn on a site of Hf", "symbol": "Sn_Hf", "series": ["Atoms on a site of Hf, in monolayer HfS₂, with what is put in changing", "Monolayers with Sn on the site of a cation, with the host changing"], "method": "Plane-wave PAW DFT in our DFT code, on a free-standing monolayer that repeats only in its plane, with no symmetry and no vibrations. r²SCAN+rVV10 made 55 rough relaxations in a cell of 36 sites at one k-point, from different sites, remade bonds, random moves and net spins, and from the lowest neutral shapes among 120 relaxations in the learned potential PET-MAD and in another. r²SCAN+rVV10 relaxed the lowest few at each charge in the main cell of 108 sites at Γ, and HSE06, which has no dispersion here, relaxed the lowest few of those, and each charge's shape at the next. r²SCAN+rVV10 also tried HSE06's lowest. rev-vdW-DF2 relaxed only r²SCAN+rVV10's lowest, or failing that HSE06's. Each of these three functionals has its own lattice, which is held. Forces were brought under 0.025 eV/Å. The charges from −2 to +2 were tried. The screened hybrid is a single point on HSE06's structure. It is r²SCAN with a share of exact exchange that follows the sheet's calculated screening, from 10% at short range to 100% at long range. Spin–orbit coupling is only in the values that name it, which are single points with any moment along the normal. Each listed charge's lowest state in the main cell was tested by our DFT code's search for lower electronic states. A charged cell is corrected to a lone defect by our own form of the dielectric-slab correction (after Komsa and others, Phys. Rev. X 4, 031044), with r²SCAN+rVV10's static polarisabilities and the far atoms' potentials.", "lab_check_and_known_error": "This kind missed its lab check for levels, sites and ionisation energies, and passed it for the type of doping. The levels were measured by tunnelling in Mo and W dichalcogenides on substrates, while these sheets are free, and are themselves uncertain by 0.1 to 0.35 eV. With spin–orbit shifts added, HSE06's one-electron levels missed 21 measured depths by 0.30 eV on average (14% of the gap, against a mark of 10%), mostly by being shallower, and ordered 87% of clearly different pairs rightly. Its charge transition levels missed 12 by 0.29 eV (15%), the screened hybrid's by 0.27 (14%), and both ordered only 55% rightly. HSE06 had the measured type of doping in 24 of 26 cases, and the site, shape or spin in 10 of 14, some of them measured on thicker crystals, and two hosts' ionisation energies missed by 3% on average. Before doubtful measurements were set aside those were 25 of 29, 10 of 15 and, for three hosts, 6%. No formation energy was checked against a measurement. In r²SCAN+rVV10, and mostly in Mo and W dichalcogenides, a cell about twice as large moved formation energies and levels by 0.02 eV on average (under 1% of the mean energy or gap), though a shallow carrier's can move by 0.2. In that functional VASP repeated 49 formation energies to 0.02 eV on average (0.7% of their mean size), and 99 levels to under 0.01 eV (0.3% of the gap). In 59 cases from across this kind, a search with three times the starts found an HSE06 state that was over 0.1 eV lower (4% of a typical gap) at 10 of 195 charges, by up to 0.85 eV, though at none in a Mo or W dichalcogenide.", "definitions": "A defect counts as named while its guests stay near their sites and no other atom leaves its own by most of a bond. Other defects of the same atoms, such as swaps, weren't searched in full. Charge transition levels are thermodynamic, between the lowest shapes and spins found at each charge, and include the weakly screened energy of charging a sheet in vacuum. Of the band gaps, only the screened hybrid's and G₀W₀'s have that energy too, so a level just beyond another method's edge (a negative depth) can be inside a free sheet's gap. The screened hybrid's depths can be a few tenths of an eV too large, as its gap is mostly wider than G₀W₀'s and lacks spin–orbit coupling. A substrate or a dielectric would narrow the gap, and make donors and acceptors shallower. A carrier spreads over the cell if its mean weight on the outer half of the atoms is over 60% of that on all. A charge that is only such a carrier isn't counted, and a method that doesn't hold a charge has no value for its levels. A defect that is positive at mid-gap acts as a donor, and one that is negative as an acceptor, while a neutral one may still be a deep trap. There two charges are given where a level lies within 0.1 eV, and a neutral defect's spread carrier counts as given up. The screening length is 2π times the in-plane polarisability. One-electron levels are Kohn–Sham eigenvalues above that method's valence band, aligned by the far atoms with no charge correction. They're among the ten bands on either side of the last filled one, less those that spread over the cell. Without spin or spin–orbit coupling each holds two electrons. HSE06's solid reservoirs have r²SCAN+rVV10's cells, which are scaled to its own minimum unless they hold layers, chains or molecules. In a limit that is rich in one of the host's elements, the monolayer sets the other's, and no further compound is considered. A method in which the monolayer is unstable against its elements has no such limits. Heights count from the bent sheet, and nearest atoms are in Å from the defect's middle, with z along the normal. Moments are Hirshfeld's. A small v is a vacancy.", "notes": ["Sn_Hf(+2) is counted, in r²SCAN+rVV10 and the runs that start from it, with another shape. There: One Sn lies 0.30 Å along the normal from a site of Hf, with 6 S at 2.49, 2.55 (×2), 2.58 (×2) and 2.88 Å and 4 Hf at 3.62 (×2) and 3.75 (×2) Å. Of the host's atoms, these have drawn together: S–S from 3.56 to 2.19 Å. The sheet bends by 0.2 Å across the cell.", "In HSE06 the level to the charge +1 lies well inside the valence band, and isn't listed.", "In the screened hybrid the charge +2 isn't listed as stable, since it's the lowest only at Fermi levels where the perfect sheet itself traps carriers, or within 0.05 eV of those."], "host_values": {"lattice_constants_Å": {"HSE06": [3.649], "r²SCAN+rVV10": [3.633], "rev-vdW-DF2": [3.629]}, "bonds_in_HSE06_Å": {"Hf–S": [2.55]}, "band_gap_eV": {"HSE06": 2.18, "screened hybrid": 3.05, "r²SCAN+rVV10": 1.63, "rev-vdW-DF2": 1.22, "r²SCAN+rVV10 with spin–orbit coupling": 1.56, "G₀W₀ from r²SCAN, on HSE06's structure": 3.04}, "valence_band_from_the_vacuum_eV": {"HSE06": -7.06, "screened hybrid": -7.5, "r²SCAN+rVV10": -6.71, "rev-vdW-DF2": -6.52, "r²SCAN+rVV10 with spin–orbit coupling": -6.64}, "static_screening_length_in_r²SCAN+rVV10_Å": 101.8, "carriers_trapped_by_the_perfect_sheet": {"about": "In the same cells and methods, the sheet with no defect was searched for a pair of holes or of electrons that traps itself, from joined atoms and broken bonds, and in HSE06 for a single carrier, from a few distortions. A positive depth means that they are lower trapped than in the band, and a negative one that the state is metastable. No barrier to trapping was calculated, and none of this was checked against a measurement.", "states": [{"carriers": "two holes", "structure_in_HSE06": "Of the host's atoms, these have drawn together: S–S from 3.65 to 2.09 Å. Of the host's atoms, these have drawn apart: Hf–S from 2.55 to 3.66 Å (×2). The sheet bends by 0.2 Å across the cell.", "transition": "(+2/0)", "above_the_valence_band_eV": {"HSE06": -0.27, "screened hybrid": 0.06, "r²SCAN+rVV10": -0.7}}]}, "formation_energy_eV_per_formula_unit": {"HSE06": -5.32, "r²SCAN+rVV10": -5.21, "rev-vdW-DF2": -4.72}}, "formation_energy_when_neutral_eV": {"from α-Sn and hcp Hf": {"HSE06": 4.43, "r²SCAN+rVV10": 4.33, "rev-vdW-DF2": 4.12}, "on the two limits": "They are lower bounds, since a guest's own compounds with the host's elements may form first, which can raise them by several eV.", "Hf-rich, with Sn from α-Sn": {"HSE06": 4.43, "r²SCAN+rVV10": 4.33, "rev-vdW-DF2": 4.12}, "S-rich, with Sn from α-Sn": {"HSE06": -0.88, "r²SCAN+rVV10": -0.88, "rev-vdW-DF2": -0.59}}, "charge_with_the_Fermi_level_at_mid_gap": {"HSE06": "0", "screened hybrid": "0", "r²SCAN+rVV10": "0", "rev-vdW-DF2": "0"}, "charges_stable_within_the_gap": {"HSE06": [0, -1], "screened hybrid": [0, -1, -2]}, "charge_transition_levels": [{"transition": "(+2/0)", "caution": "Some of these results are doubtful; see the notes after them.", "from_the_vacuum_eV": {"HSE06": -7.35, "screened hybrid": -7.46, "r²SCAN+rVV10": -7.43, "rev-vdW-DF2": -7.31, "r²SCAN+rVV10 with spin–orbit coupling": -7.42}, "above_the_valence_band_eV": {"HSE06": -0.29, "screened hybrid": 0.04, "r²SCAN+rVV10": -0.72, "rev-vdW-DF2": -0.79, "r²SCAN+rVV10 with spin–orbit coupling": -0.78}, "below_the_conduction_band_eV": {"HSE06": 2.47, "screened hybrid": 3.02, "r²SCAN+rVV10": 2.35, "rev-vdW-DF2": 2.01, "r²SCAN+rVV10 with spin–orbit coupling": 2.34}, "notes_on_the_results": {"caution": ["In HSE06 and the screened hybrid the perfect sheet's own level for trapped holes is deeper than this one or within 0.2 eV of it, so in this step the defect holds them little better, if at all. At the charge +2, r²SCAN+rVV10 has another shape or spin than HSE06, and rev-vdW-DF2 starts from that. At the charge +2 the carrier is lower when spread over the cell in r²SCAN+rVV10, where a higher state that holds it is counted."]}}, {"transition": "(0/-1)", "from_the_vacuum_eV": {"HSE06": -5.17, "screened hybrid": -5.19, "r²SCAN+rVV10": -5.22, "rev-vdW-DF2": -5.46, "r²SCAN+rVV10 with spin–orbit coupling": -5.22}, "above_the_valence_band_eV": {"HSE06": 1.89, "screened hybrid": 2.31, "r²SCAN+rVV10": 1.48, "rev-vdW-DF2": 1.06, "r²SCAN+rVV10 with spin–orbit coupling": 1.42}, "below_the_conduction_band_eV": {"HSE06": 0.29, "screened hybrid": 0.75, "r²SCAN+rVV10": 0.14, "rev-vdW-DF2": 0.16, "r²SCAN+rVV10 with spin–orbit coupling": 0.14}}, {"transition": "(-1/-2)", "from_the_vacuum_eV": {"HSE06": -4.8, "screened hybrid": -4.81, "r²SCAN+rVV10": -4.8, "rev-vdW-DF2": -5.07, "r²SCAN+rVV10 with spin–orbit coupling": -4.8}, "above_the_valence_band_eV": {"HSE06": 2.25, "screened hybrid": 2.69, "r²SCAN+rVV10": 1.9, "rev-vdW-DF2": 1.45, "r²SCAN+rVV10 with spin–orbit coupling": 1.84}, "below_the_conduction_band_eV": {"HSE06": -0.07, "screened hybrid": 0.37, "r²SCAN+rVV10": -0.28, "rev-vdW-DF2": -0.23, "r²SCAN+rVV10 with spin–orbit coupling": -0.28}}], "agreement_of_the_methods": "HSE06, r²SCAN+rVV10 and rev-vdW-DF2 agree on the sign of the formation energy from the elements, and span 0.31 eV, or 7% of the largest. HSE06, screened hybrid, r²SCAN+rVV10 and rev-vdW-DF2 agree on its charge at mid-gap. From the vacuum, the 4 functionals' (+2/0) levels span 0.15 eV, or 7% of HSE06's gap. From the vacuum, the 4 functionals' (0/-1) levels span 0.29 eV, or 13% of HSE06's gap. From the vacuum, the 4 functionals' (-1/-2) levels span 0.27 eV, or 12% of HSE06's gap.", "states": [{"charge": 2, "method": "HSE06", "net_spin_μB": 0, "structure": "One Sn lies 0.31 Å along the normal and 0.05 Å sideways from a site of Hf, with 6 S at 2.48 (×2), 2.51, 2.56 and 2.65 (×2) Å and 2 Hf at 3.67 Å. Of the host's atoms, these have drawn together: S–S from 3.65 to 2.13 Å. Of the host's atoms, these have drawn apart: Hf–S from 2.55 to 3.68 Å and Hf–S from 2.55 to 3.72 Å. The sheet bends by 0.2 Å across the cell.", "Bader_charges_e": ["Sn +1.72"], "one_electron_levels_in_the_gap_eV": {"HSE06": ["1.94: empty, 46% on S, 41% on Hf, 13% on Sn"], "r²SCAN+rVV10 with spin–orbit coupling": ["1.12 (×2): empty"]}, "charge_correction_eV": 1.86, "nearest_atoms": ["Sn 0.00 0.00 0.44", "S 0.62 -1.57 -1.60", "S 1.68 0.27 -1.59", "S -1.73 0.99 -1.16", "S 0.09 2.15 1.66", "S -1.81 -1.15 1.68", "S 1.96 -1.13 1.53", "Hf -3.66 0.00 0.19", "Hf -1.83 3.17 0.17", "Hf 2.01 -3.21 -0.02", "Hf 3.79 -0.13 -0.01", "Hf 1.84 3.41 0.31", "Hf -2.03 -3.30 0.34"], "next_states_found": [{"higher_by_eV": {"HSE06": 0.0}, "net_spin_μB": 0, "structure": "One Sn lies 0.31 Å along the normal and 0.06 Å sideways from a site of Hf, with 5 S at 2.47, 2.53 (×2) and 2.56 (×2) Å and 4 Hf at 3.61 (×2) and 3.77 (×2) Å. From it, that site's other neighbours are 1 S at 2.99 Å. Of the host's atoms, these have drawn together: S–S from 3.56 to 2.17 Å. The sheet bends by 0.2 Å across the cell."}]}, {"charge": 0, "method": "HSE06", "net_spin_μB": 0, "structure": "One Sn lies on a site of Hf, with 6 S at 2.56 Å and 6 Hf at 3.66 Å.", "Bader_charges_e": ["Sn +1.75"], "one_electron_levels_in_the_gap_eV": {"HSE06": ["1.89: empty, 44% on Hf, 43% on S, 12% on Sn"], "r²SCAN+rVV10 with spin–orbit coupling": ["1.29 (×2): empty"]}, "nearest_atoms": ["Sn 0.00 0.00 -0.01", "S 0.00 -2.12 -1.44", "S 0.00 2.12 1.44", "S 1.83 1.06 -1.44", "S -1.83 -1.05 1.44", "S 1.83 -1.05 1.44", "S -1.83 1.06 -1.45", "Hf 1.83 -3.17 0.01", "Hf 3.66 0.00 0.00", "Hf -1.83 3.17 0.00", "Hf 1.83 3.17 0.00", "Hf -1.83 -3.17 0.00", "Hf -3.66 0.00 0.00"], "next_states_found": [{"higher_by_eV": {"HSE06": 2.88}, "net_spin_μB": 0, "structure": "One Sn lies 0.73 Å along the normal from a site of Hf, with 6 S at 2.75 (×3), 2.81 and 2.84 (×2) Å and 2 Hf at 3.73 Å. Of the host's atoms, these have drawn together: S–S from 3.65 to 2.10 Å. Of the host's atoms, these have drawn apart: Hf–S from 2.55 to 3.61 Å and Hf–S from 2.55 to 3.63 Å. The sheet bends by 0.4 Å across the cell."}]}, {"charge": -1, "method": "HSE06", "net_spin_μB": 1, "structure": "One Sn lies on a site of Hf, with 6 S at 2.62 Å and 6 Hf at 3.65 Å.", "largest_moments_μB": ["Sn 0.20", "Hf 0.05", "Hf 0.05", "Hf 0.05", "Hf 0.05", "Hf 0.05", "Hf 0.05"], "Bader_charges_e": ["Sn +1.53"], "one_electron_levels_in_the_gap_eV": {"HSE06": ["1.45: up, filled, 47% on S, 35% on Hf, 18% on Sn", "1.89: down, empty, 44% on S, 41% on Hf, 15% on Sn"], "r²SCAN+rVV10 with spin–orbit coupling": ["1.16: filled", "1.31: empty"]}, "charge_correction_eV": 0.47, "nearest_atoms": ["Sn 0.00 0.00 0.00", "S -1.89 1.10 -1.44", "S 1.89 1.10 -1.44", "S 1.89 -1.09 1.44", "S -1.89 -1.09 1.44", "S 0.00 -2.18 -1.44", "S 0.00 2.19 1.44", "Hf -1.83 3.16 0.00", "Hf 1.83 -3.16 0.00", "Hf 3.65 0.00 0.00", "Hf 1.83 3.16 0.00", "Hf -1.83 -3.16 0.00", "Hf -3.65 0.00 0.00"]}, {"charge": -2, "method": "HSE06", "net_spin_μB": 0, "structure": "One Sn lies on a site of Hf, with 6 S at 2.71 Å and 6 Hf at 3.65 Å.", "Bader_charges_e": ["Sn +1.24"], "one_electron_levels_in_the_gap_eV": {"HSE06": ["1.37: filled, 48% on S, 30% on Hf, 22% on Sn"], "r²SCAN+rVV10 with spin–orbit coupling": ["1.17 (×2): filled"]}, "charge_correction_eV": 1.88, "nearest_atoms": ["Sn 0.00 0.00 -0.02", "S 0.00 2.29 1.43", "S 1.98 -1.14 1.44", "S -1.98 -1.14 1.44", "S 0.00 -2.30 -1.46", "S 1.99 1.15 -1.46", "S -1.99 1.15 -1.46", "Hf -1.83 3.16 -0.01", "Hf 1.83 -3.16 -0.01", "Hf 1.83 3.16 -0.01", "Hf -1.83 -3.16 -0.01", "Hf 3.65 0.00 -0.01", "Hf -3.65 0.00 -0.01"]}], "run_times": ["r²SCAN+rVV10 single point in our DFT code (36 atoms): 14 s on 4 vCPUs (AMD EPYC).", "r²SCAN+rVV10 rough relaxations of the search, up to eight in turn, in our DFT code, 14 runs (36 atoms): 17 to 650 s each on 4 vCPUs (AMD EPYC, Intel Xeon).", "relaxations with a learned potential, and not DFT (36 atoms): 12 s on one shared H100.", "relaxations with the learned potential PET-MAD, and not DFT (36 atoms): 50 s on 16 vCPUs (Intel Xeon).", "r²SCAN+rVV10 single point in our DFT code, 6 runs (108 atoms): 38 to 151 s each on 16 vCPUs (AMD EPYC, Intel Xeon).", "r²SCAN+rVV10 relaxation in our DFT code, 9 runs (108 atoms): 66 to 230 s each on 16 vCPUs (AMD EPYC, Intel Xeon).", "HSE06 single point in our DFT code (108 atoms): 17 s on one H200.", "HSE06 relaxation in our DFT code, 5 runs (108 atoms): 186 to 948 s each on 16 vCPUs (AMD EPYC, Intel Xeon).", "HSE06 relaxation in our DFT code, 5 runs (108 atoms): 12 to 21 s each on one H200.", "HSE06 search for a lower electronic state in our DFT code, 2 runs (108 atoms): 1,562 to 1,776 s each on 16 vCPUs (AMD EPYC).", "r²SCAN+rVV10 search for a lower electronic state in our DFT code, 5 runs (108 atoms): 161 to 607 s each on 16 vCPUs (AMD EPYC, Intel Xeon).", "screened hybrid single point in our DFT code (108 atoms): 38 s on one H200.", "screened hybrid single point with a search for a lower electronic state in our DFT code (108 atoms): 2,830 s on 16 vCPUs (Intel Xeon).", "rev-vdW-DF2 single point in our DFT code (108 atoms): 30 s on 16 vCPUs (AMD EPYC).", "rev-vdW-DF2 relaxation with a search for a lower electronic state in our DFT code, 4 runs (108 atoms): 83 to 304 s each on 16 vCPUs (Intel Xeon).", "r²SCAN+rVV10 spin–orbit single point in our DFT code (108 atoms): 22 s on one H100.", "r²SCAN+rVV10 spin–orbit single point with a search for a lower electronic state in our DFT code (108 atoms): 218 s on 32 vCPUs (Intel Xeon).", "HSE06 search for a lower electronic state in our DFT code, 3 runs (108 atoms): 31 to 41 s each on one H200.", "screened hybrid single point with a search for a lower electronic state in our DFT code, 3 runs (108 atoms): 42 to 97 s each on one H200.", "r²SCAN+rVV10 spin–orbit single point with a search for a lower electronic state in our DFT code, 3 runs (108 atoms): 18 to 33 s each on one H200."]}